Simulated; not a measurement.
{"film": "amorphous In–Ga–Zn oxide (In:Ga:Zn = 4:1:1)", "defect": "one added H", "method": "Plane-wave PAW DFT in VASP 6.6.1, with the potentials In_d, Ga_d_GW, Zn, O and H, at 450 eV, in a periodic amorphous cell of about 72 metal atoms, made self-consistent at the one k-point (¼, ¼, ¼). Each run begins with a rough one in PBEsol, which in a charged cell gives a BRMIX warning, as it starts from neutral atoms. Every run is a single point at a structure that r²SCAN relaxed in our DFT code, in a cell that a learned potential had quenched. A defect's structure is a minimum from a search about one site. It needn't be the lowest there, nor its charge the stable one. The cell has one defect for about 100 O, and a uniform background cancels any charge. Its O are matched to the perfect film's by the least movement, which also names any vacant site, and a distance from the defect is from the nearest of that site and its H. The O K edge is the absorption of X-rays by one O's 1s electron, in the dipole approximation, as the mean of three polarisations. The cell is made self-consistent, without spin, with a whole 1s electron or half of one taken from that O and from the cell, in the meta-GGA r²SCAN or LAK. With that density held, the empty levels are found at four special k-points. A line's energy is its level, plus the cost in total energy of the whole hole in the same functional, plus one constant for each method, which puts crystalline ZnO's highest peak at 537.6 eV, the median of seven published spectra, which span 1.1 eV. Lines are Gaussians, 1 eV wide at half height, and there are no vibrations or excitations of a second electron. Everything is for 528 to 548 eV. The edge is where the cross-section first reaches 0.25 Mb, the mean energy is weighted by it, and a peak is a maximum that stands out by 3% of the highest. An initial-state shift is the depth of r²SCAN's 1s level with no hole, less the mean in the perfect cell. For that, the levels of the half of the atoms that lie furthest from the defect are aligned with the perfect cell's. The O is the hydroxyl's, or at a vacancy the one within 4 Å whose level the vacancy changes most, up or down. It's compared with the O at the same site of the perfect film. A film's spectrum would be the mean over all its O. The initial-state shifts aren't corrected for the charged defect's periodic images or background. In, Ga and Zn count as bonded to O within 2.65, 2.35 and 2.5 Å, and to H within 2.45, 2.2 and 2.25, and H to O within 1.3. Sites with no such form, which can be most of them, give no value. Two sites that lead to one form count once, and a quantity is over those that have it in all its methods.", "film's_making": "The film is modelled by 7 cubic, periodic and stoichiometric cells of 174 atoms, with no surface and no hydrogen of their own. A learned potential cooled each from a melt, at 10 K/ps from 1,900 to 700 K, at no pressure. 1 more of this film's cells was dropped for beginning to crystallise. r²SCAN relaxed the cells to zero pressure, though a cube keeps a shear stress of about 1 GPa, and aged them: it put a vacancy (neutral, and +2) or a proton at each O, or a hydride beside each metal atom, relaxed, undid that and relaxed again, and kept any form that was over 0.04 eV lower with no O–O or metal–metal bond. A wider search can still find lower ones. A sputtered or ALD film isn't made so, and its structure may differ.", "known_errors": "At three sites in r²SCAN with a whole hole, a 3×3×3 mesh in place of the four k-points changed the cross-section by 1% on average, and moved the edge and peaks by at most 0.1 eV, though a faint peak can come or go. No larger cell was tried, and no second code has repeated a spectrum.", "lab_check": "Six measured peaks of crystalline β-Ga₂O₃, In₂O₃ and Mg(OH)₂ were compared with our nearest ones. On the scale that we had fixed beforehand, from the highest peaks of ZnO and MgO, r²SCAN's with a whole hole were 1.0 eV off on average, or 30% of the peaks' spacing, which misses our bar of 15%. That matched different peaks of MgO, so after seeing the spectra we set the scale here on ZnO alone. On it the miss is 0.5 eV (15%) with a whole hole in either functional, which is no fresh test. Half a hole does as well on the oxides, but gives no separate first peak in the hydroxide. The heights weren't checked, and we found no measured spectrum of a film like these or of a defect.", "summary_of": "O K edges", "density_g/cm³": 6.37, "cells": 7, "the change from the perfect film in the edge of a hydroxyl's O at charge +1, in eV": {"values": 30, "how_many_of_those_are_of_a_form_that": {"leaves a lasting rearrangement of the film": 8, "relaxes to another structure in HSE06": 3, "lies over another that a wider search found at its site": 6}, "mean": {"r²SCAN, whole hole": 1.88, "r²SCAN, half a hole": 2.01, "LAK, whole hole": 1.96}, "standard_deviation": {"r²SCAN, whole hole": 0.34, "r²SCAN, half a hole": 0.39, "LAK, whole hole": 0.35}, "least": {"r²SCAN, whole hole": 1.05, "r²SCAN, half a hole": 1.04, "LAK, whole hole": 1.15}, "most": {"r²SCAN, whole hole": 2.31, "r²SCAN, half a hole": 2.59, "LAK, whole hole": 2.44}, "mean_by_the_atom's_neighbours,_or_for_a_hydroxyl's_H_by_its_O's": {"In2 (4 values)": {"r²SCAN, whole hole": 1.94, "r²SCAN, half a hole": 2.06, "LAK, whole hole": 2.05}, "In2Ga (4 values)": {"r²SCAN, whole hole": 1.94, "r²SCAN, half a hole": 2.04, "LAK, whole hole": 2.01}, "In2Zn (6 values)": {"r²SCAN, whole hole": 1.81, "r²SCAN, half a hole": 1.86, "LAK, whole hole": 1.92}, "In3 (11 values)": {"r²SCAN, whole hole": 1.91, "r²SCAN, half a hole": 2.07, "LAK, whole hole": 1.97}}}, "the change from the perfect film in the mean energy of a hydroxyl's O at charge +1, in eV": {"values": 30, "how_many_of_those_are_of_a_form_that": {"leaves a lasting rearrangement of the film": 8, "relaxes to another structure in HSE06": 3, "lies over another that a wider search found at its site": 6}, "mean": {"r²SCAN, whole hole": 1.0, "r²SCAN, half a hole": 1.46, "LAK, whole hole": 1.03}, "standard_deviation": {"r²SCAN, whole hole": 0.2, "r²SCAN, half a hole": 0.19, "LAK, whole hole": 0.2}, "least": {"r²SCAN, whole hole": 0.62, "r²SCAN, half a hole": 1.05, "LAK, whole hole": 0.67}, "most": {"r²SCAN, whole hole": 1.31, "r²SCAN, half a hole": 1.8, "LAK, whole hole": 1.36}, "mean_by_the_atom's_neighbours,_or_for_a_hydroxyl's_H_by_its_O's": {"In2 (4 values)": {"r²SCAN, whole hole": 1.02, "r²SCAN, half a hole": 1.51, "LAK, whole hole": 1.06}, "In2Ga (4 values)": {"r²SCAN, whole hole": 1.07, "r²SCAN, half a hole": 1.51, "LAK, whole hole": 1.09}, "In2Zn (6 values)": {"r²SCAN, whole hole": 0.99, "r²SCAN, half a hole": 1.46, "LAK, whole hole": 1.03}, "In3 (11 values)": {"r²SCAN, whole hole": 0.99, "r²SCAN, half a hole": 1.46, "LAK, whole hole": 1.0}}}, "the edge of a hydroxyl's O at charge +1, in eV": {"values": 30, "how_many_of_those_are_of_a_form_that": {"leaves a lasting rearrangement of the film": 8, "relaxes to another structure in HSE06": 3, "lies over another that a wider search found at its site": 6}, "mean": {"r²SCAN, whole hole": 533.28, "r²SCAN, half a hole": 533.28, "LAK, whole hole": 533.31}, "standard_deviation": {"r²SCAN, whole hole": 0.33, "r²SCAN, half a hole": 0.42, "LAK, whole hole": 0.33}, "least": {"r²SCAN, whole hole": 532.62, "r²SCAN, half a hole": 532.54, "LAK, whole hole": 532.49}, "most": {"r²SCAN, whole hole": 534.05, "r²SCAN, half a hole": 534.29, "LAK, whole hole": 533.97}, "mean_by_the_atom's_neighbours,_or_for_a_hydroxyl's_H_by_its_O's": {"In2 (4 values)": {"r²SCAN, whole hole": 533.02, "r²SCAN, half a hole": 533.01, "LAK, whole hole": 533.08}, "In2Ga (4 values)": {"r²SCAN, whole hole": 533.47, "r²SCAN, half a hole": 533.45, "LAK, whole hole": 533.5}, "In2Zn (6 values)": {"r²SCAN, whole hole": 533.23, "r²SCAN, half a hole": 533.14, "LAK, whole hole": 533.3}, "In3 (11 values)": {"r²SCAN, whole hole": 533.18, "r²SCAN, half a hole": 533.2, "LAK, whole hole": 533.2}}}, "the mean energy of a hydroxyl's O at charge +1, in eV": {"values": 30, "how_many_of_those_are_of_a_form_that": {"leaves a lasting rearrangement of the film": 8, "relaxes to another structure in HSE06": 3, "lies over another that a wider search found at its site": 6}, "mean": {"r²SCAN, whole hole": 539.32, "r²SCAN, half a hole": 539.94, "LAK, whole hole": 539.32}, "standard_deviation": {"r²SCAN, whole hole": 0.28, "r²SCAN, half a hole": 0.28, "LAK, whole hole": 0.3}, "least": {"r²SCAN, whole hole": 538.73, "r²SCAN, half a hole": 539.22, "LAK, whole hole": 538.67}, "most": {"r²SCAN, whole hole": 539.9, "r²SCAN, half a hole": 540.5, "LAK, whole hole": 539.95}, "mean_by_the_atom's_neighbours,_or_for_a_hydroxyl's_H_by_its_O's": {"In2 (4 values)": {"r²SCAN, whole hole": 539.26, "r²SCAN, half a hole": 539.88, "LAK, whole hole": 539.25}, "In2Ga (4 values)": {"r²SCAN, whole hole": 539.48, "r²SCAN, half a hole": 540.13, "LAK, whole hole": 539.48}, "In2Zn (6 values)": {"r²SCAN, whole hole": 539.31, "r²SCAN, half a hole": 539.91, "LAK, whole hole": 539.31}, "In3 (11 values)": {"r²SCAN, whole hole": 539.19, "r²SCAN, half a hole": 539.79, "LAK, whole hole": 539.18}}}}